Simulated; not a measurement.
{"formula": "InGa2Sb3", "space_group": "Cc", "property": "point defect", "of": {"defect": "Sb vacancy", "site": ["Sb", "4a", 0.3652, 0.4079, 0.1119]}, "method": {"name": "HSE06 supercell at one k-point, with the atoms held where r²SCAN+rVV10 left them after a search in PBEsol, and corrected for its size", "program": "VASP 6.6.1, with our DFT code for the band gap and the permittivities, and pydefect 0.10.1 for the correction", "known_error": "Seven anion vacancies' levels were 0.5 eV from measured ones on average."}, "notes": ["Only the nearest neighbours are listed, so longer bonds may be left out.", "The remaining notes are on the crystal's structure and ground state.", "The ground state's two gaps alone don't show whether spin–orbit coupling has inverted the bands.", "With spin–orbit coupling a gap in r²SCAN+rVV10 is usually too narrow, unless the bands are inverted, so it needn't be nearer the real one than the gap without."], "caution": "Some of these results are doubtful; see the notes after them.", "structure": {"cell": {"a": 7.64, "b": 13.249, "c": 7.629, "beta": 109.3}, "sites": [["In", "4a", 0, 0.0855, 0], ["Ga", "4a", 0.0002, 0.4168, -0.0002], ["Ga", "4a", 0.4995, 0.246, 0.9993], ["Sb", "4a", 0.3652, 0.4079, 0.1119], ["Sb", "4a", 0.3684, 0.2412, 0.6294], ["Sb", "4a", 0.3898, 0.0817, 0.1312]], "relaxed_in": "r²SCAN+rVV10", "starting_structure": "a calculated one from the Alexandria database"}, "values": {"host_band_gap_eV": 0.64, "stable_charges": null, "transition_levels": [{"charges": "+1/-1", "above_valence_band_eV": null, "below_conduction_band_eV": null}, {"charges": "-1/-2", "above_valence_band_eV": null, "below_conduction_band_eV": null}]}, "ground_state": {"method": "r²SCAN+rVV10", "program": "our DFT code", "energy_above_hull_meV_per_atom": 7, "magnetic_order": "none"}, "notes_on_the_results": {"notes": ["Charges from +3 to −3 were calculated, in a supercell of 48 atoms whose images lie 11.7 Å apart. There, at one mean-value k-point, away from Γ, VASP relaxed 23 defect structures with PBEsol, and then, with r²SCAN+rVV10, the best at each charge that the defect held. A relaxation stops, often at its first step in the second functional, once it is predicted to gain under 4 meV more in the first or 8 meV in the second, and that gain is counted. One that runs out of steps may have up to 50 meV left. The size correction (after Kumagai and Oba) uses a static permittivity of 14.4 to 15.1 by axis, from our DFT code's perturbation theory with r²SCAN. That functional gives this crystal a direct gap of only 0.32 eV, so the permittivity is a rough one, from a coarse k-mesh that avoids the points of high symmetry. Of three sites it is on the one that is lowest at a charge of +3, by 0.04 and 0.11 eV in PBEsol. Its other charges were started only there, and on another site its levels may differ.", "VASP then ran HSE06 on five of the defect's structures and on the perfect cell, with the atoms held. Those are the states that were stable in r²SCAN or might become so, and the hybrid hasn't tested any other charge. The valence-band top is the perfect cell's highest level, moved by r²SCAN's step from its k-point to the true top, and the gap of 0.6 eV is HSE06's by our DFT code. These values leave out spin–orbit coupling, which narrows the ground state's gap by 0.22 eV.", "A carrier is widely spread in the hybrid. In so small a cell its exchange with itself and the size correction then make its level too deep, so that isn't settled.", "As the Fermi level rises through the gap, the defect's charge seems to go from +1 to −1, then −2. (+1/−1) isn't settled, and came out 0.35 eV above the valence-band top and 0.29 eV below the conduction-band bottom. It takes more than one electron at once (negative U), and there the charge 0 lies 0.11 eV higher. (−1/−2) isn't settled, and came out 0.60 eV above the valence-band top and 0.05 eV below the conduction-band bottom.", "Counting from the valence-band top, the study from r²SCAN+rVV10's energies, in the same gap, has (0/−1) shallow, about 0.015 eV from the valence-band top by a hydrogen-like model; (−1/−2) at 0.36 eV; (−2/−3) at 0.51 eV.", "At a charge of +1, its 2 nearest Ga (at first 2.64 Å away) move by up to 0.5 Å outwards and 0.2 Å inwards, and its 2 nearest In (at first 2.80 Å away) move about 0.7 Å inwards. At a charge of −1, its 2 nearest Ga (at first 2.64 Å away) move about 0.7 Å inwards, and its 2 nearest In (at first 2.80 Å away) move about 0.7 Å inwards. At a charge of −2, with one unpaired electron and 38% of the atoms' spin on one Ga, three Sb and one In, one In atom nearby moves 2.0 Å towards the site, and then has 2 Ga at 2.70 to 2.74 Å and 1 In at 2.85 Å.", "At a charge of −1 and −2 a carrier has a wide orbital, which in so small a cell gains up to 0.09 eV too much by exchange with itself, so it may be bound that much less.", "That near the conduction-band bottom, and at so high a charge, (−1/−2) may not lie in the gap at all, given the error of the correction for the cell's size.", "The study in r²SCAN has these doubts, which the hybrid hasn't tested. A separate search, for the crystal's doping limits, found this defect lower, with a formation energy at the valence-band top of 2.21 eV at a charge of +1, though perhaps on another site. So a stable charge or a level may be missing or wrong here.", "The remaining notes are on the crystal's structure and ground state.", "In r²SCAN+rVV10, a gap as narrow as this crystal's is often half the real one, or less."]}, "run_times": {"this_property": ["Our DFT code, r²SCAN single point, 2 runs (12 atoms): 6 s (3×3×3 k-mesh) and 38 s (5×5×5 k-mesh) on 4 vCPUs.", "Our DFT code, r²SCAN single point with band energies, 4 runs (12 atoms, 4×4×4 k-mesh): from 13 s (bands at 4 k-points) to 68 s (bands at 94 k-points) on 4 vCPUs, summing to 1.9 min.", "Our DFT code, HSE06 single point with band energies (12 atoms, 36 k-points, bands at 1 k-point): 3.6 min on 16 vCPUs (Intel Xeon).", "Our DFT code, r²SCAN DFPT permittivity and Born charges with their ground state (12 atoms, 3×3×3 k-mesh): 8.5 min on 4 vCPUs (AMD EPYC 9R45).", "Our DFT code, r²SCAN DFPT Γ-point phonons with their ground state (12 atoms, 3×3×3 k-mesh): 3.0 min on one H100 GPU.", "pydefect, finite-size charge corrections, 29 runs: 2 to 3 s each on 4 vCPUs (AMD EPYC), summing to 71 s.", "Its runs, timed or not, include those on the perfect crystal, and the semilocal search for the defect's structures."]}}